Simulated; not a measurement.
{"formula": "C8H20N2NiO6", "space_group": "P2_1/c", "property": "relaxed structure and formation energy", "method": {"name": "r²SCAN+rVV10", "program": "dft", "known_error": "On molecular and organic crystals with hydrogen in our tests, none with a Hubbard U, it put 14 formation energies 0.1 eV per atom below their measured enthalpies, and made volumes 5% too small, on average. Its competing phases and elements may have used any of our builds. Put on one zero, their energies agreed within 0.13 meV per atom in nine of ten, but about one magnetic run in fifty ended in another state."}, "notes": ["The hull is built from a list of measured and predicted phases of these elements, in the same method. Most of those were relaxed by a learned potential and then loosely by DFT, which in a few left the potential's cell as it was.", "In our tests the cohesive energies of 22 transition metals missed by 0.4 eV per atom on average, and a compound carries its elements' errors in proportion.", "The formation energy leaves out zero-point energy, which matters with so much hydrogen, and in our tests those of compounds rich in N–H bonds lay 0.06 to 0.19 eV per atom below their measured enthalpies.", "The cohesive energy is relative to free atoms, and not to free molecules.", "An organic compound can lie far above the hull and still keep, since its bonds change only over high barriers.", "The groups are judged by their atoms' distances, and leave out bonds to metals.", "A label such as H1 counts that element's sites, in the structure's order.", "The formation energy is relative to N₂ molecules, H₂ molecules, ferromagnetic fcc Ni, graphite and O₂ molecules.", "Our list of phases has no other structure of this formula, so none was compared.", "Without a U, the gap in r²SCAN+rVV10 of a compound with moments on an open d shell can be several times too narrow.", "r²SCAN+rVV10 can choose the wrong magnetic order, or give one to a crystal that really has none."], "caution": "Some of these results are doubtful; see the notes after them.", "structure": {"cell": {"a": 5.205, "b": 8.884, "c": 12.892, "beta": 92.17}, "sites": [["N", "4e", 0.2294, 0.1614, 0.9357], ["H", "4e", 0.044, 0.5913, 0.9016], ["H", "4e", 0.0567, 0.6627, 0.3501], ["H", "4e", 0.1618, 0.6491, 0.027], ["H", "4e", 0.1595, 0.1982, 0.8652], ["H", "4e", 0.3109, 0.109, 0.4746], ["H", "4e", 0.3542, 0.2422, 0.5753], ["H", "4e", 0.3186, 0.5365, 0.2442], ["H", "4e", 0.4125, 0.1233, 0.9253], ["H", "4e", 0.449, 0.1456, 0.7323], ["H", "4e", 0.4766, 0.5022, 0.8587], ["Ni", "2a", 0, 0, 0], ["C", "4e", 0.0407, 0.6817, 0.9593], ["C", "4e", 0.2318, 0.2114, 0.5083], ["C", "4e", 0.2851, 0.0216, 0.2088], ["C", "4e", 0.4892, 0.0261, 0.7223], ["O", "4e", 0.1275, 0.1158, 0.2431], ["O", "4e", 0.1515, 0.6842, 0.4186], ["O", "4e", 0.271, 0.535, 0.6184]], "relaxed_in": "r²SCAN+rVV10", "before_relaxation": {"source": "a measured one from the Crystallography Open Database", "space_group": "P2_1/c", "cell": {"a": 5.328, "b": 9.216, "c": 13.133, "beta": 94.22}, "sites": [["N", "4e", 0.2255, 0.156, 0.9373], ["H", "4e", 0.0414, 0.6133, 0.9166], ["H", "4e", 0.077, 0.672, 0.3707], ["H", "4e", 0.146, 0.6586, 0.0269], ["H", "4e", 0.161, 0.181, 0.8776], ["H", "4e", 0.2846, 0.1327, 0.4686], ["H", "4e", 0.3346, 0.2331, 0.5648], ["H", "4e", 0.3583, 0.5545, 0.2283], ["H", "4e", 0.373, 0.124, 0.931], ["H", "4e", 0.4423, 0.1085, 0.7342], ["H", "4e", 0.4587, 0.5064, 0.8495], ["Ni", "2a", 0, 0, 0], ["C", "4e", 0.0425, 0.6901, 0.9671], ["C", "4e", 0.2241, 0.2169, 0.5038], ["C", "4e", 0.2827, 0.0294, 0.2084], ["C", "4e", 0.4945, 0.0114, 0.7196], ["O", "4e", 0.1255, 0.1183, 0.2383], ["O", "4e", 0.1486, 0.6813, 0.4265], ["O", "4e", 0.2717, 0.5287, 0.6208]]}}, "values": {"formation_energy_eV_per_atom": -0.523, "energy_above_hull_meV_per_atom": 96, "cohesive_energy_eV_per_atom": 4.31, "band_gap_eV": 2.9, "gap_is_direct": false, "least_direct_gap_eV": 3.52, "density_g_per_cm3": 1.67, "volume_Å3_per_atom": 8.05, "magnetic_order": "ferromagnetic", "kind_of_order_is_decided_in_this_method": false, "net_moment_μB_per_formula_unit": 2.0, "covalent_groups_of_non_metals_per_formula_unit": {"C2H7NO": 2, "C2H3O2": 2}, "dimensions_of_bonding": 0, "is_polar": false, "nearest_neighbours_Å": {"H–O": 1.01, "N–H": 1.02, "H–C": 1.09, "C–O": 1.26, "N–Ni": 2.06}, "neighbours": {"N": "2 H at 1.02 Å (107° apart), 1 C at 1.47 Å and 1 Ni at 2.06 Å (C–N–Ni 106°)", "H1, H3, H5, H6, H7, H9 and H10": "1 C at 1.09 to 1.10 Å", "H2": "1 O at 1.01 Å, facing 1 O at 1.57 Å (O–H···O 170°)", "H4": "1 N at 1.02 Å, facing 1 O at 2.28 Å (N–H···O 149°)", "H8": "1 N at 1.02 Å, facing 1 O at 1.93 Å (N–H···O 169°)", "Ni": "2 N at 2.06 Å and 4 O (2 at 2.06 and 2 at 2.11 Å) [NiN₂O₄ octahedron, angles 84 to 96°]", "C1": "2 H at 1.10 Å (109° apart), 1 O at 1.43 Å and 1 C at 1.52 Å (O–C–C 110°)", "C2": "2 H at 1.09 and 1.10 Å (108° apart), 1 N at 1.47 Å and 1 C at 1.52 Å (N–C–C 109°)", "C3": "2 O at 1.26 and 1.27 Å (125° apart) and 1 C at 1.51 Å", "C4": "3 H at 1.09 Å and 1 C at 1.51 Å", "O1": "1 C at 1.26 Å", "O2": "1 H at 1.01 Å, 1 C at 1.43 Å and 1 Ni at 2.11 Å (C–O–Ni 107°)", "O3": "1 C at 1.27 Å and 1 Ni at 2.06 Å (C–O–Ni 129°)"}, "lowest_mixture_of_other_formulas": [{"formula": "NH3·H2O", "space_group": "Pbca", "share_of_atoms": 0.378, "formation_energy_eV_per_atom": -0.675}, {"formula": "H2O", "space_group": "R-3", "share_of_atoms": 0.324, "formation_energy_eV_per_atom": -1.067, "structure_is_from": "the Materials Project"}, {"formula": "C", "share_of_atoms": 0.203}, {"formula": "CH4", "space_group": "I-43m", "share_of_atoms": 0.068, "formation_energy_eV_per_atom": -0.258, "structure_is_from": "the Materials Project"}, {"formula": "Ni", "share_of_atoms": 0.027}], "energy_above_that_mixture_meV_per_atom": 96}, "measured": ["Measured at an unlisted temperature: a = 5.328 Å, b = 9.216 Å, c = 13.133 Å and β = 94.22° (Acta Crystallographica E, 2012; COD 2234873). The relaxed volume is 7.4% smaller. In the measured cell, the relaxed fractional coordinates put every atom but H within 0.15 Å of its measured place, and every H within 0.35 Å. A measured place of H is often rough, above all where it was found with X-rays, which hardly see H and put it too near the atom that it is bonded to."], "notes_on_the_results": {"notes": ["DFT reaches this structure both by itself and after a learned potential has taken the relaxation's first steps. No distortion of lower symmetry was looked for, except any that an order of spins or orbitals brings, so the crystal may be unstable against one.", "The lowest orders that were compared lie within 1 meV per magnetic atom of each other, so in this method the crystal would order only below about 10 K, if at all, unless other pairs of spins couple more strongly.", "Its volume ends 7% smaller than in the measured structure from which it began. The calculation leaves out thermal and zero-point expansion.", "The strongest bonds, judged by their lengths, form separate NiC₈O₆N₂H₂₀ groups, and the shortest contact between those is H–O at 1.93 Å. Between atoms other than H it is N–O at 2.94 Å.", "The magnetic order is undecided, since the lowest states are too close to rank with confidence.", "The band gap runs from the top of the valence bands at a point near k = (0, 0.25, 0) in the majority spin to the bottom of the conduction bands at the zone-boundary point k = (0.5, 0, 0) in the other. The least direct gap within one spin lies at the zone-boundary point k = (0.5, 0, 0). Here k is in the reciprocal axes of the conventional cell."]}, "run_times": {"relaxation_and_ground_state": ["The learned potential PET-OMat, first guess at the structure, which DFT may not use (74 atoms): 20 s on 4 vCPUs (Intel Xeon).", "r²SCAN+rVV10 single point, 11 runs: from 6 s (74 atoms, 12 k-points, spin-polarised, light settings) to 32 s (148 atoms, 6 k-points, spin-polarised, light settings) on 16 vCPUs, summing to 3.0 min.", "r²SCAN+rVV10 relaxation, 4 runs (74 atoms, spin-polarised): from 26 s to 3.6 min (both of those: 72 k-points, 2 steps) on 16 vCPUs, summing to 6.8 min.", "r²SCAN+rVV10 single point with band energies, 2 runs (74 atoms, 72 k-points, spin-polarised): 28 s (bands at 26 k-points) and 73 s (bands at 55 k-points) on 16 vCPUs.", "Together these used 3.1 vCPU-hours."]}}